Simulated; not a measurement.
{"series": "Fluorite oxides with 1 uncompensated anion vacancy, in a cell of 32 formula units, as a (001) film at +2% strain", "what_changes": "the host", "about": "These values are gathered from the members' own records, and the series may have further members that aren't given here. A pair of members is compared in the methods that have both. The methods disagree on it if two put it in opposite orders, each by more than any stated margin, and it's otherwise too close to tell if one is within that margin. Signs are counted likewise. A percentage is null where the mean size is within the margin. Agreement between methods doesn't show that they're right.", "quantities": [{"quantity": "the monoclinic (P2₁/c) phase's energy over that of the polar phase in the film's named orientation, in meV per formula unit", "methods_and_checks": ["DFT, from structures that the learned potential PET-MAD proposed. Each semilocal functional has its own relaxations, and any other method is a single point on those of r²SCAN+rVV10. A film is a bulk cell, strained from its own composition's stress-free polar phase. This phase takes its lowest orientation on that plane in r²SCAN+rVV10, while the polar one that it's set against isn't turned. The other methods mostly keep that orientation, which needn't be their lowest. The nearest checks against measurements follow, for r²SCAN+rVV10. The tetragonal phase's energy over the monoclinic's at 0 K, against the heats of that change in hot HfO2 and ZrO2: 28% too high on 2 values (mark 30%); the change is 98% off. This missed our marks. Whether the dopants with which one lab found a high remanent polarisation (Y, La, Sr, Ba, Nd, Sm and Er) favour polar over monoclinic HfO2, at 6.25%, more than those with a low one (Al, Ga, In, Mg, Co and Ni): 42 of 42 pairs go the right way. This met our marks. The order within either group wasn't tested. Which way HfO2's phases move with more Y, Sr, Ba, Mg or Ce, against experiment: 5 of 6 go the right way. This met our marks. The wrong one is Mg's."], "members": [{"member": "Hf0.5Zr0.5O2", "r²SCAN+rVV10": -63.2, "r²SCAN": -81.1, "PBEsol": -80.4, "LDA": -68.7, "HSE06": -91.7}, {"member": "HfO2", "r²SCAN+rVV10": -70.4, "r²SCAN": -88.8, "PBEsol": -86.3, "LDA": -75.6, "HSE06": -89.2}, {"member": "ZrO2", "r²SCAN+rVV10": -57.9, "r²SCAN": -75.0, "PBEsol": -76.2, "LDA": -63.6, "HSE06": -94.8}], "agreement": {"margin": 2.0, "all methods": {"on_each_member's_sign": {"agree": 3, "disagree": 0}, "on_each_pair's_order": {"agree": 0, "disagree": 3}}, "r²SCAN against r²SCAN+rVV10": {"on_each_member's_sign": {"agree": 3, "disagree": 0}, "on_each_pair's_order": {"agree": 3, "disagree": 0}, "mean_difference": -17.8, "mean_absolute_difference_as_percent_of_the_mean_size": 27.9, "mean_absolute_difference_in_changes_between_members_as_percent_of_their_mean_size": 10.4}, "PBEsol against r²SCAN+rVV10": {"on_each_member's_sign": {"agree": 3, "disagree": 0}, "on_each_pair's_order": {"agree": 3, "disagree": 0}, "mean_difference": -17.1, "mean_absolute_difference_as_percent_of_the_mean_size": 26.8, "mean_absolute_difference_in_changes_between_members_as_percent_of_their_mean_size": 19.2}, "LDA against r²SCAN+rVV10": {"on_each_member's_sign": {"agree": 3, "disagree": 0}, "on_each_pair's_order": {"agree": 3, "disagree": 0}, "mean_difference": -5.47, "mean_absolute_difference_as_percent_of_the_mean_size": 8.6, "mean_absolute_difference_in_changes_between_members_as_percent_of_their_mean_size": 4.0}, "HSE06 against r²SCAN+rVV10": {"on_each_member's_sign": {"agree": 3, "disagree": 0}, "on_each_pair's_order": {"agree": 0, "disagree": 3}, "mean_difference": -28.1, "mean_absolute_difference_as_percent_of_the_mean_size": 44.0, "mean_absolute_difference_in_changes_between_members_as_percent_of_their_mean_size": 144.8}}}, {"quantity": "the best-oriented polar phase's energy over that of the polar phase in the film's named orientation, in meV per formula unit", "methods_and_checks": ["DFT, from structures that the learned potential PET-MAD proposed. Each semilocal functional has its own relaxations, and any other method is a single point on those of r²SCAN+rVV10. A film is a bulk cell, strained from its own composition's stress-free polar phase. This phase takes its lowest orientation on that plane in r²SCAN+rVV10, while the polar one that it's set against isn't turned. The other methods mostly keep that orientation, which needn't be their lowest. The nearest checks against measurements follow, for r²SCAN+rVV10. The tetragonal phase's energy over the monoclinic's at 0 K, against the heats of that change in hot HfO2 and ZrO2: 28% too high on 2 values (mark 30%); the change is 98% off. This missed our marks. Whether the dopants with which one lab found a high remanent polarisation (Y, La, Sr, Ba, Nd, Sm and Er) favour polar over monoclinic HfO2, at 6.25%, more than those with a low one (Al, Ga, In, Mg, Co and Ni): 42 of 42 pairs go the right way. This met our marks. The order within either group wasn't tested. Which way HfO2's phases move with more Y, Sr, Ba, Mg or Ce, against experiment: 5 of 6 go the right way. This met our marks. The wrong one is Mg's."], "members": [{"member": "Hf0.5Zr0.5O2", "r²SCAN+rVV10": -9.7, "r²SCAN": -10.2, "PBEsol": -8.5, "LDA": -7.5, "HSE06": -9.7}, {"member": "HfO2", "r²SCAN+rVV10": -10.9, "r²SCAN": -11.4, "PBEsol": -9.7, "LDA": -8.9, "HSE06": -9.0}, {"member": "ZrO2", "r²SCAN+rVV10": -8.8, "r²SCAN": -9.2, "PBEsol": -7.8, "LDA": -6.6, "HSE06": -10.5}], "agreement": {"margin": 2.0, "all methods": {"on_each_member's_sign": {"agree": 3, "disagree": 0}, "on_each_pair's_order": {"agree": 0, "disagree": 0, "too_close_to_tell": 3}}, "r²SCAN against r²SCAN+rVV10": {"on_each_member's_sign": {"agree": 3, "disagree": 0}, "on_each_pair's_order": {"agree": 1, "disagree": 0, "too_close_to_tell": 2}, "mean_difference": -0.467, "mean_absolute_difference_as_percent_of_the_mean_size": 4.8, "mean_absolute_difference_in_changes_between_members_as_percent_of_their_mean_size": null}, "PBEsol against r²SCAN+rVV10": {"on_each_member's_sign": {"agree": 3, "disagree": 0}, "on_each_pair's_order": {"agree": 0, "disagree": 0, "too_close_to_tell": 3}, "mean_difference": 1.13, "mean_absolute_difference_as_percent_of_the_mean_size": 11.6, "mean_absolute_difference_in_changes_between_members_as_percent_of_their_mean_size": null}, "LDA against r²SCAN+rVV10": {"on_each_member's_sign": {"agree": 3, "disagree": 0}, "on_each_pair's_order": {"agree": 1, "disagree": 0, "too_close_to_tell": 2}, "mean_difference": 2.13, "mean_absolute_difference_as_percent_of_the_mean_size": 21.8, "mean_absolute_difference_in_changes_between_members_as_percent_of_their_mean_size": null}, "HSE06 against r²SCAN+rVV10": {"on_each_member's_sign": {"agree": 3, "disagree": 0}, "on_each_pair's_order": {"agree": 0, "disagree": 0, "too_close_to_tell": 3}, "mean_difference": 0.0667, "mean_absolute_difference_as_percent_of_the_mean_size": 12.2, "mean_absolute_difference_in_changes_between_members_as_percent_of_their_mean_size": null}}}, {"quantity": "the polar phase's gap, in eV", "methods_and_checks": ["DFT, from structures that the learned potential PET-MAD proposed. Each semilocal functional has its own relaxations, and any other method is a single point on those of r²SCAN+rVV10. A film is a bulk cell, strained from its own composition's stress-free polar phase. The gap counts a defect's level. The nearest checks against measurements follow. The HSE06 gap, against a film of Hf0.5Zr0.5O2: 6% too high on 1 value (mark 10%). This met our marks."], "members": [{"member": "Hf0.5Zr0.5O2", "r²SCAN+rVV10": 1.69, "r²SCAN": 1.67, "PBEsol": 1.36, "LDA": 1.33, "HSE06": 2.32}, {"member": "HfO2", "r²SCAN+rVV10": 1.99, "r²SCAN": 1.98, "PBEsol": 1.64, "LDA": 1.59, "HSE06": 2.64}, {"member": "ZrO2", "r²SCAN+rVV10": 1.6, "r²SCAN": 1.58, "PBEsol": 1.27, "LDA": 1.24, "HSE06": 2.22}], "agreement": {"margin": 0.03, "all methods": {"on_each_member's_sign": {"agree": 3, "disagree": 0}, "on_each_pair's_order": {"agree": 3, "disagree": 0}}, "r²SCAN against r²SCAN+rVV10": {"on_each_member's_sign": {"agree": 3, "disagree": 0}, "on_each_pair's_order": {"agree": 3, "disagree": 0}, "mean_difference": -0.0167, "mean_absolute_difference_as_percent_of_the_mean_size": 0.9, "mean_absolute_difference_in_changes_between_members_as_percent_of_their_mean_size": 2.6}, "PBEsol against r²SCAN+rVV10": {"on_each_member's_sign": {"agree": 3, "disagree": 0}, "on_each_pair's_order": {"agree": 3, "disagree": 0}, "mean_difference": -0.337, "mean_absolute_difference_as_percent_of_the_mean_size": 19.1, "mean_absolute_difference_in_changes_between_members_as_percent_of_their_mean_size": 5.1}, "LDA against r²SCAN+rVV10": {"on_each_member's_sign": {"agree": 3, "disagree": 0}, "on_each_pair's_order": {"agree": 3, "disagree": 0}, "mean_difference": -0.373, "mean_absolute_difference_as_percent_of_the_mean_size": 21.2, "mean_absolute_difference_in_changes_between_members_as_percent_of_their_mean_size": 10.3}, "HSE06 against r²SCAN+rVV10": {"on_each_member's_sign": {"agree": 3, "disagree": 0}, "on_each_pair's_order": {"agree": 3, "disagree": 0}, "mean_difference": 0.633, "mean_absolute_difference_as_percent_of_the_mean_size": 36.0, "mean_absolute_difference_in_changes_between_members_as_percent_of_their_mean_size": 7.7}}}, {"quantity": "the barrier to uniform reversal across the cation planes, in meV per formula unit", "methods_and_checks": ["DFT, from structures that the learned potential PET-MAD proposed. Each semilocal functional has its own relaxations, and any other method is a single point on those of r²SCAN+rVV10. A film is a bulk cell, strained from its own composition's stress-free polar phase. A barrier is its top over the starting state, so it leaves out the larger climb from any lower structure on the way. Barriers have no measured values. The nearest checks against measurements follow, for r²SCAN+rVV10. The steepest slope of a uniform reversal's energy against its polarisation, on the route where it's least, against the coercive fields along c of (111) HfO2 films with Ce, Y or Zr: 7.7 times as large on 5 values (mark 50%). This missed our marks. Films switch by nuclei and moving walls."], "members": [{"member": "Hf0.5Zr0.5O2", "r²SCAN+rVV10": 137.9, "r²SCAN": 159.0, "PBEsol": 139.2, "LDA": 123.6, "HSE06": 179.6}, {"member": "HfO2", "r²SCAN+rVV10": 156.8, "r²SCAN": 178.4, "PBEsol": 157.2, "LDA": 142.1, "HSE06": 196.8}, {"member": "ZrO2", "r²SCAN+rVV10": 122.1, "r²SCAN": 142.9, "PBEsol": 124.4, "LDA": 108.1, "HSE06": 166.0}], "agreement": {"margin": 2.0, "all methods": {"on_each_member's_sign": {"agree": 3, "disagree": 0}, "on_each_pair's_order": {"agree": 3, "disagree": 0}}, "r²SCAN against r²SCAN+rVV10": {"on_each_member's_sign": {"agree": 3, "disagree": 0}, "on_each_pair's_order": {"agree": 3, "disagree": 0}, "mean_difference": 21.2, "mean_absolute_difference_as_percent_of_the_mean_size": 15.2, "mean_absolute_difference_in_changes_between_members_as_percent_of_their_mean_size": 2.3}, "PBEsol against r²SCAN+rVV10": {"on_each_member's_sign": {"agree": 3, "disagree": 0}, "on_each_pair's_order": {"agree": 3, "disagree": 0}, "mean_difference": 1.33, "mean_absolute_difference_as_percent_of_the_mean_size": 1.0, "mean_absolute_difference_in_changes_between_members_as_percent_of_their_mean_size": 5.5}, "LDA against r²SCAN+rVV10": {"on_each_member's_sign": {"agree": 3, "disagree": 0}, "on_each_pair's_order": {"agree": 3, "disagree": 0}, "mean_difference": -14.3, "mean_absolute_difference_as_percent_of_the_mean_size": 10.3, "mean_absolute_difference_in_changes_between_members_as_percent_of_their_mean_size": 2.0}, "HSE06 against r²SCAN+rVV10": {"on_each_member's_sign": {"agree": 3, "disagree": 0}, "on_each_pair's_order": {"agree": 3, "disagree": 0}, "mean_difference": 41.9, "mean_absolute_difference_as_percent_of_the_mean_size": 30.1, "mean_absolute_difference_in_changes_between_members_as_percent_of_their_mean_size": 11.2}}}, {"quantity": "the barrier on the lowest free path found, in meV per formula unit", "methods_and_checks": ["DFT, from structures that the learned potential PET-MAD proposed. Each semilocal functional has its own relaxations, and any other method is a single point on those of r²SCAN+rVV10. A film is a bulk cell, strained from its own composition's stress-free polar phase. A barrier is its top over the starting state, so it leaves out the larger climb from any lower structure on the way. On a free path the rows of atoms needn't reverse in step, so its barrier depends on the cell's size. The main method is r²SCAN+rVV10. The other methods have only the saddle that is highest in the main one. Barriers have no measured values. The nearest checks against measurements follow, for r²SCAN+rVV10. The steepest slope of a uniform reversal's energy against its polarisation, on the route where it's least, against the coercive fields along c of (111) HfO2 films with Ce, Y or Zr: 7.7 times as large on 5 values (mark 50%). This missed our marks. Films switch by nuclei and moving walls."], "members": [{"member": "Hf0.5Zr0.5O2", "note": "Its own record lists a doubt. In r²SCAN and PBEsol no saddle was found near the free path's top, so it has no value there. In PET-MAD the free path passes through a structure 75 meV per formula unit below both polar states. The barrier that is given counts from the start, and the climb out of that structure is larger. On the free path HSE06 has only a point at the r²SCAN+rVV10 top, and is much lower there. Its own top may lie elsewhere on that path and be higher. The free path's top lies at 0.43 eV a cell in PET-MAD and 0.80 in r²SCAN+rVV10, where an atom has moved 0.21 Å from the path. So the search is a poor guide here, and it wasn't tested that this saddle still joins the two states.", "r²SCAN+rVV10": 25.4, "LDA": 26.8, "HSE06": 2.9}, {"member": "HfO2", "note": "Its rows are in step at its top. Its own record lists a doubt. In LDA no saddle was found near the free path's top, so it has no value there. In PET-MAD the free path passes through a structure 83 meV per formula unit below both polar states. The barrier that is given counts from the start, and the climb out of that structure is larger. The free path's top lies at 0.49 eV a cell in PET-MAD and 0.96 in r²SCAN+rVV10, where an atom has moved 0.14 Å from the path. So the search is a poor guide here, and it wasn't tested that this saddle still joins the two states.", "r²SCAN+rVV10": 30.0, "r²SCAN": 23.1, "PBEsol": 27.5, "HSE06": 22.3}, {"member": "ZrO2", "note": "Its own record lists a doubt. In PBEsol and LDA no saddle was found near the free path's top, so it has no value there. In PET-MAD the free path passes through a structure 58 meV per formula unit below both polar states. The barrier that is given counts from the start, and the climb out of that structure is larger. On the free path HSE06 has only a point at the r²SCAN+rVV10 top, and is much lower there. Its own top may lie elsewhere on that path and be higher.", "r²SCAN+rVV10": 20.9, "r²SCAN": 13.4, "HSE06": 6.6}], "agreement": {"margin": 2.0, "all methods": {"on_each_member's_sign": {"agree": 3, "disagree": 0}, "on_each_pair's_order": {"agree": 2, "disagree": 1}}, "HSE06 against r²SCAN+rVV10": {"on_each_member's_sign": {"agree": 3, "disagree": 0}, "on_each_pair's_order": {"agree": 2, "disagree": 1}, "mean_difference": -14.8, "mean_absolute_difference_as_percent_of_the_mean_size": 58.3, "mean_absolute_difference_in_changes_between_members_as_percent_of_their_mean_size": 162.6}, "r²SCAN against r²SCAN+rVV10": {"on_each_member's_sign": {"agree": 2, "disagree": 0}, "on_each_pair's_order": {"agree": 1, "disagree": 0}, "mean_difference": -7.2, "mean_absolute_difference_as_percent_of_the_mean_size": 28.3, "mean_absolute_difference_in_changes_between_members_as_percent_of_their_mean_size": 6.6}}}, {"quantity": "the polarisation that reverses by the tetragonal structure, in μC/cm²", "methods_and_checks": ["DFT, from structures that the learned potential PET-MAD proposed. Each semilocal functional has its own relaxations, and any other method is a single point on those of r²SCAN+rVV10. A film is a bulk cell, strained from its own composition's stress-free polar phase. The nearest checks against measurements follow, for r²SCAN+rVV10. The polarisation by the tetragonal route, against spontaneous ones inferred from Y-doped HfO2 films: 12% off on 3 values (mark 20%). This met our marks. That polarisation, against √3 times the remanent one of (111) HfO2 films with Ce, Y or Zr: 2.1 times as large on 5 values (mark 20%); the changes are 46% off; 2 of 2 go the right way. This missed our marks. A remanent value counts only the part of a film that is polar and switches."], "members": [{"member": "Hf0.5Zr0.5O2", "r²SCAN+rVV10": 47.5, "r²SCAN": 44.5, "PBEsol": 48.4, "LDA": 52.2}, {"member": "HfO2", "r²SCAN+rVV10": 47.7, "r²SCAN": 44.8, "PBEsol": 48.3, "LDA": 51.9}, {"member": "ZrO2", "r²SCAN+rVV10": 47.1, "r²SCAN": 43.8, "PBEsol": 48.2, "LDA": 52.0}], "agreement": {"margin": 0.3, "all methods": {"on_each_member's_sign": {"agree": 3, "disagree": 0}, "on_each_pair's_order": {"agree": 0, "disagree": 0, "too_close_to_tell": 3}}, "r²SCAN against r²SCAN+rVV10": {"on_each_member's_sign": {"agree": 3, "disagree": 0}, "on_each_pair's_order": {"agree": 2, "disagree": 0, "too_close_to_tell": 1}, "mean_difference": -3.07, "mean_absolute_difference_as_percent_of_the_mean_size": 6.5, "mean_absolute_difference_in_changes_between_members_as_percent_of_their_mean_size": 66.7}, "PBEsol against r²SCAN+rVV10": {"on_each_member's_sign": {"agree": 3, "disagree": 0}, "on_each_pair's_order": {"agree": 0, "disagree": 0, "too_close_to_tell": 3}, "mean_difference": 0.867, "mean_absolute_difference_as_percent_of_the_mean_size": 1.8, "mean_absolute_difference_in_changes_between_members_as_percent_of_their_mean_size": 83.3}, "LDA against r²SCAN+rVV10": {"on_each_member's_sign": {"agree": 3, "disagree": 0}, "on_each_pair's_order": {"agree": 0, "disagree": 0, "too_close_to_tell": 3}, "mean_difference": 4.6, "mean_absolute_difference_as_percent_of_the_mean_size": 9.7, "mean_absolute_difference_in_changes_between_members_as_percent_of_their_mean_size": 116.7}}}, {"quantity": "the polarisation that reverses across the cation planes, in μC/cm²", "methods_and_checks": ["DFT, from structures that the learned potential PET-MAD proposed. Each semilocal functional has its own relaxations, and any other method is a single point on those of r²SCAN+rVV10. A film is a bulk cell, strained from its own composition's stress-free polar phase. The nearest checks against measurements follow, for r²SCAN+rVV10. The polarisation by the tetragonal route, against spontaneous ones inferred from Y-doped HfO2 films: 12% off on 3 values (mark 20%). This met our marks. That polarisation, against √3 times the remanent one of (111) HfO2 films with Ce, Y or Zr: 2.1 times as large on 5 values (mark 20%); the changes are 46% off; 2 of 2 go the right way. This missed our marks. A remanent value counts only the part of a film that is polar and switches."], "members": [{"member": "Hf0.5Zr0.5O2", "r²SCAN+rVV10": 68.9, "r²SCAN": 71.4, "PBEsol": 68.4, "LDA": 66.5}, {"member": "HfO2", "r²SCAN+rVV10": 69.7, "r²SCAN": 72.0, "PBEsol": 69.1, "LDA": 67.5}, {"member": "ZrO2", "r²SCAN+rVV10": 68.4, "r²SCAN": 71.1, "PBEsol": 67.8, "LDA": 65.8}], "agreement": {"margin": 0.3, "all methods": {"on_each_member's_sign": {"agree": 3, "disagree": 0}, "on_each_pair's_order": {"agree": 2, "disagree": 0, "too_close_to_tell": 1}}, "r²SCAN against r²SCAN+rVV10": {"on_each_member's_sign": {"agree": 3, "disagree": 0}, "on_each_pair's_order": {"agree": 2, "disagree": 0, "too_close_to_tell": 1}, "mean_difference": 2.5, "mean_absolute_difference_as_percent_of_the_mean_size": 3.6, "mean_absolute_difference_in_changes_between_members_as_percent_of_their_mean_size": 30.8}, "PBEsol against r²SCAN+rVV10": {"on_each_member's_sign": {"agree": 3, "disagree": 0}, "on_each_pair's_order": {"agree": 3, "disagree": 0}, "mean_difference": -0.567, "mean_absolute_difference_as_percent_of_the_mean_size": 0.8, "mean_absolute_difference_in_changes_between_members_as_percent_of_their_mean_size": 7.7}, "LDA against r²SCAN+rVV10": {"on_each_member's_sign": {"agree": 3, "disagree": 0}, "on_each_pair's_order": {"agree": 3, "disagree": 0}, "mean_difference": -2.4, "mean_absolute_difference_as_percent_of_the_mean_size": 3.5, "mean_absolute_difference_in_changes_between_members_as_percent_of_their_mean_size": 30.8}}}]}